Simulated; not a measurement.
{"material": "amorphous SiO₂/largely crystalline HfO₂ with an oxide layer of 50% V and 50% Y, at 3.6×10¹⁴ cations/cm²", "family": "thinner and thicker dipole layers between amorphous silica and largely crystalline hafnia", "design": {"dopant": "V", "codopant": "Y", "share": 50, "cations": 4}, "added_cations_1e14_per_cm2": {"V": 1.81, "Y": 1.81}, "method": "Learned potentials made this structure. NEP89 quenched the two films, and PET-MAD relaxed them, and then, with every mass set to 25 u, melted the middle of the stack at 5000 K, held it at 3200 K for 4.5 ps, cooled it to 1400 K in 9 ps and then to 100 K, and relaxed it. r²SCAN at 500 eV (PAW, Γ point, dipole correction) then relaxed it for up to 12 steps, towards 0.12 eV/Å. Atoms tagged 0 stayed where the potentials put them, and those tagged 2 moved as one body. The undoped stacks' and crystalline oxides' values were calculated beforehand in the DFT code, with the same PAW files. A threshold shift is the vacuum step of a blank, which is the same stack with a layer of HfO₂, less this stack's. The blank's layer has as many cations as this one. What HSE06 adds to the blank is taken from a blank with eight. No cell was tested for whether bonds still join the silica to the hafnia.", "check_against_measurements": "At this dose the method failed its check. With La, Al and Y, mean shifts from the blank were 0.165 V off, where predicting no shift gives 0.166, though the three came out in the measured order. From the stack with no layer, which wasn't the check's zero, they were 0.05 V off. The measured values were interpolated or scaled from other doses, and the other elements and quantities are unchecked at this one. No measured shift was compared for V. Measured with Y alone, in other stacks: −0.14 V for 0.1 nm of its oxide, and −0.22 V for 0.7 nm (Zheng et al., IEEE Transactions on Electron Devices, 2022).", "limits": "There is no silicon channel, gate metal or fixed charge, and the layer was put at the interface by hand. The potentials have no explicit long-range electrostatics. PET-MAD's energies favour large dipoles more than r²SCAN's do, so it probably exaggerates differences between layers. The slab's free faces can set its gap. The melt's height is fixed by an assumed volume for each oxide, which the added thickness mostly repeats.", "note": "This is one small glass. Its step scatters from glass to glass by 0.6 to 1.2 V, depending on the layer, so only the mean of many is a prediction. A state's shares are as the DFT code divides it among the atoms, and another division would give other shares.", "zero_of_the_shifts": "The blank only adds HfO₂ to HfO₂, which should shift nothing, yet its vacuum step lies 0.21 ± 0.05 V from that of the stack with no layer, for an unknown cause. So the zero of these shifts is unsure by about that much, and those from the blank were mostly more negative than the measured ones. This layer's mean shift is negative from the blank and positive from the stack with no layer, so the calculation doesn't show which way it moves a threshold.", "threshold_shift_of_all_cells_V": {"mean": -0.202, "standard_error": 0.075, "cells": 128, "mean_from_the_stack_with_no_layer": 0.011}, "r2SCAN": {"vacuum_step_hafnia_less_silica_eV": -2.184, "slab_gap_eV": 1.388, "highest_filled_state_shares": {"O": 0.95, "Si": 0.04, "Hf": 0.0, "V": 0.01, "Y": 0.0}, "lowest_empty_state_shares": {"O": 0.21, "Si": 0.0, "Hf": 0.03, "V": 0.75, "Y": 0.0}, "threshold_shift_V": 0.77, "largest_force_left_eV_per_angstrom": 0.058, "dopants": {"V": {"effective_coordination_number": 4.73, "oxygen_bond_angstrom": 1.791, "share_of_its_oxygens_on_Si": 0.2, "share_of_its_oxygens_on_Hf": 0.7}, "Y": {"effective_coordination_number": 3.93, "oxygen_bond_angstrom": 2.165, "share_of_its_oxygens_on_Si": 0.38, "share_of_its_oxygens_on_Hf": 0.62}}, "Si_O_Si_bridges": 43, "oxygens_on_one_Si": 11, "O_O_bonds": 0}, "structure_from_the_learned_potentials": {"cell_angstrom": [10.5, 10.5, 28.0], "elements": "O O O O O Si Si Si Si O Si Si O O O O O O O O Si Si O O Si Si O O O O Si O O Si Si O O Si O O Si Si Si Si O Si O O O O O O Si Si O O O Si O O O O O Si O O O O O Si O O Hf O Hf Hf Hf Hf O O O O O O O O O O O Hf O O O O O O O O O O O O O O Hf Hf Hf O O O O O Hf Hf Hf O O O O O Hf Hf Hf Hf Hf Hf O Hf O Hf Hf O O O O O Hf Hf O O Hf O O O O O O O O V O O Y O V Y", "tags": "011010011110010011100101011000111100001111111011100001110000000000111001221111211121211221222121121212211212212121211212122122221122111121222112111111111111", "positions_angstrom": [[1.5, 6.109, 8.584], [0.174, 0.999, 11.953], [1.479, 7.977, 11.681], [9.453, 1.032, 5.257], [7.579, 8.121, 14.294], [4.208, 8.184, 6.262], [9.647, 2.476, 6.052], [9.181, 5.004, 12.073], [8.018, 8.744, 15.718], [3.608, 9.494, 10.593], [7.619, 4.058, 9.596], [3.072, 6.487, 8.45], [7.533, 4.379, 7.953], [0.82, 3.337, 15.218], [8.498, 3.562, 5.638], [2.8, 2.696, 7.576], [2.248, 1.676, 9.842], [2.309, 4.767, 13.499], [9.554, 9.15, 11.783], [9.347, 2.106, 7.615], [7.524, 4.675, 6.367], [0.845, 4.652, 14.245], [7.769, 8.031, 7.695], [6.442, 4.8, 10.449], [6.704, 9.218, 7.725], [0.482, 7.36, 8.779], [10.444, 4.212, 12.836], [3.265, 4.152, 5.492], [8.193, 6.123, 5.982], [9.105, 8.671, 5.455], [3.62, 3.788, 13.611], [6.324, 2.843, 12.139], [9.359, 0.369, 9.714], [6.861, 1.691, 11.194], [9.963, 10.041, 5.768], [0.976, 9.902, 5.249], [5.645, 8.907, 6.54], [2.952, 1.328, 8.44], [4.757, 8.486, 13.525], [2.952, 2.278, 13.218], [10.316, 7.768, 11.501], [2.534, 8.292, 10.428], [9.435, 0.215, 11.338], [6.263, 4.544, 12.098], [0.546, 6.05, 15.025], [2.338, 2.895, 6.019], [8.059, 0.854, 11.888], [3.392, 6.949, 9.999], [9.963, 7.245, 10.003], [3.351, 7.867, 7.615], [0.69, 3.065, 5.887], [9.98, 10.101, 7.39], [4.397, 5.188, 6.13], [4.899, 10.218, 9.866], [5.867, 9.139, 9.132], [7.795, 4.691, 12.808], [5.934, 4.643, 5.927], [2.359, 10.478, 5.864], [3.961, 5.355, 7.698], [3.424, 9.337, 5.442], [2.252, 0.192, 7.496], [2.692, 1.472, 5.269], [4.458, 0.77, 8.704], [8.807, 7.499, 6.588], [10.143, 7.243, 7.452], [4.354, 6.725, 5.515], [1.45, 8.606, 9.222], [9.02, 4.483, 10.482], [7.407, 2.438, 9.805], [9.003, 0.622, 8.172], [7.481, 0.161, 7.742], [6.125, 6.383, 12.48], [3.981, 4.962, 22.323], [5.131, 3.211, 22.747], [5.635, 6.554, 17.282], [3.028, 1.629, 15.312], [8.235, 8.405, 18.684], [0.522, 10.236, 16.989], [10.381, 3.22, 22.751], [1.607, 10.221, 18.863], [4.162, 6.741, 18.749], [9.814, 1.399, 16.985], [2.689, 3.218, 22.698], [9.266, 3.124, 18.776], [5.451, 4.962, 20.933], [6.715, 3.434, 19.174], [1.642, 6.726, 19.046], [5.45, 8.464, 20.931], [10.377, 10.22, 22.746], [3.047, 8.469, 18.582], [7.936, 10.218, 22.697], [7.978, 8.468, 20.739], [5.452, 1.465, 20.928], [1.583, 3.199, 19.068], [2.686, 10.215, 22.694], [7.245, 10.11, 16.076], [7.382, 7.736, 16.894], [2.73, 1.47, 20.739], [9.45, 10.006, 18.587], [2.728, 8.469, 20.734], [4.407, 1.893, 17.143], [5.128, 10.214, 22.744], [5.126, 6.712, 22.746], [4.024, 3.391, 15.107], [3.013, 5.0, 18.693], [1.316, 10.22, 21.221], [0.348, 3.219, 17.278], [7.979, 4.966, 20.742], [10.377, 6.717, 22.747], [1.719, 10.379, 15.273], [7.934, 6.721, 22.697], [4.137, 10.3, 18.671], [6.57, 3.214, 21.222], [3.03, 1.527, 18.697], [1.32, 3.221, 21.223], [4.227, 3.238, 19.111], [4.577, 8.486, 16.973], [7.981, 1.47, 20.74], [6.874, 10.15, 18.936], [7.938, 3.218, 22.698], [0.478, 6.505, 17.058], [3.979, 8.463, 22.32], [9.229, 8.467, 22.325], [8.3, 4.967, 18.572], [6.566, 6.714, 21.222], [9.232, 4.967, 22.326], [2.685, 6.719, 22.69], [3.984, 1.464, 22.322], [9.675, 4.88, 17.042], [8.369, 1.288, 18.511], [6.567, 10.216, 21.221], [0.2, 8.469, 20.935], [4.694, 4.49, 12.671], [6.766, 1.849, 17.347], [9.479, 6.834, 18.538], [1.732, 4.944, 17.178], [9.233, 1.469, 22.326], [5.56, 0.082, 17.112], [0.202, 1.473, 20.935], [2.73, 4.964, 20.737], [1.314, 6.718, 21.218], [4.364, 0.142, 15.384], [6.857, 4.75, 17.182], [0.2, 4.968, 20.933], [1.769, 8.275, 16.942], [9.67, 6.547, 12.339], [4.531, 4.757, 17.295], [5.701, 0.582, 10.95], [5.396, 6.552, 15.211], [5.604, 3.342, 17.818], [1.859, 1.647, 17.037], [9.61, 8.802, 16.17], [1.46, 2.499, 11.593], [6.862, 6.684, 19.082], [5.984, 7.372, 13.816], [3.261, 8.781, 15.118]]}, "structure_after_r2SCAN": {"cell_angstrom": [10.5, 10.5, 28.0], "elements": "O O O O O Si Si Si Si O Si Si O O O O O O O O Si Si O O Si Si O O O O Si O O Si Si O O Si O O Si Si Si Si O Si O O O O O O Si Si O O O Si O O O O O Si O O O O O Si O O Hf O Hf Hf Hf Hf O O O O O O O O O O O Hf O O O O O O O O O O O O O O Hf Hf Hf O O O O O Hf Hf Hf O O O O O Hf Hf Hf Hf Hf Hf O Hf O Hf Hf O O O O O Hf Hf O O Hf O O O O O O O O V O O Y O V Y", "tags": "011010011110010011100101011000111100001111111011100001110000000000111001221111211121211221222121121212211212212121211212122122221122111121222112111111111111", "positions_angstrom": [[1.5, 6.109, 8.584], [0.117, 1.065, 11.949], [1.457, 8.006, 11.683], [9.453, 1.032, 5.257], [7.43, 8.184, 13.89], [4.208, 8.184, 6.262], [9.647, 2.476, 6.052], [9.059, 5.084, 11.967], [7.897, 8.76, 15.32], [3.588, 9.502, 10.564], [7.578, 4.021, 9.542], [3.072, 6.487, 8.45], [7.533, 4.379, 7.953], [0.792, 3.339, 14.904], [8.498, 3.562, 5.638], [2.8, 2.696, 7.576], [2.198, 1.65, 9.809], [2.189, 4.802, 13.156], [9.541, 9.187, 11.781], [9.347, 2.106, 7.615], [7.524, 4.675, 6.367], [0.768, 4.68, 13.973], [7.769, 8.031, 7.695], [6.35, 4.745, 10.299], [6.704, 9.218, 7.725], [0.486, 7.367, 8.768], [10.295, 4.23, 12.666], [3.265, 4.152, 5.492], [8.193, 6.123, 5.982], [9.105, 8.671, 5.455], [3.499, 3.824, 13.293], [6.272, 2.873, 12.11], [9.344, 0.39, 9.72], [6.821, 1.694, 11.194], [9.963, 10.041, 5.768], [0.976, 9.902, 5.249], [5.645, 8.907, 6.54], [2.952, 1.328, 8.44], [4.582, 8.483, 13.161], [2.84, 2.327, 12.877], [10.29, 7.806, 11.481], [2.525, 8.296, 10.419], [9.397, 0.247, 11.344], [6.168, 4.565, 11.932], [0.492, 6.081, 14.729], [2.338, 2.895, 6.019], [8.016, 0.864, 11.903], [3.376, 6.948, 10.004], [9.962, 7.268, 9.988], [3.351, 7.867, 7.615], [0.69, 3.065, 5.887], [9.98, 10.101, 7.39], [4.397, 5.188, 6.13], [4.893, 10.212, 9.859], [5.872, 9.138, 9.137], [7.662, 4.804, 12.692], [5.934, 4.643, 5.927], [2.359, 10.478, 5.864], [3.961, 5.355, 7.698], [3.424, 9.337, 5.442], [2.252, 0.192, 7.496], [2.692, 1.472, 5.269], [4.458, 0.77, 8.704], [8.807, 7.499, 6.588], [10.143, 7.243, 7.452], [4.354, 6.725, 5.515], [1.448, 8.609, 9.213], [8.946, 4.524, 10.4], [7.397, 2.41, 9.803], [9.003, 0.622, 8.172], [7.481, 0.161, 7.742], [6.003, 6.431, 12.124], [3.875, 4.953, 21.912], [5.025, 3.202, 22.337], [5.519, 6.564, 16.875], [2.869, 1.654, 14.928], [8.106, 8.426, 18.272], [0.396, 10.251, 16.588], [10.275, 3.212, 22.341], [1.502, 10.223, 18.482], [4.044, 6.751, 18.34], [9.68, 1.407, 16.587], [2.583, 3.21, 22.287], [9.137, 3.115, 18.381], [5.346, 4.953, 20.523], [6.61, 3.42, 18.762], [1.53, 6.731, 18.646], [5.345, 8.455, 20.52], [10.272, 10.211, 22.336], [2.944, 8.482, 18.168], [7.83, 10.209, 22.286], [7.872, 8.459, 20.329], [5.346, 1.456, 20.518], [1.482, 3.184, 18.677], [2.58, 10.206, 22.283], [7.134, 10.12, 15.723], [7.268, 7.728, 16.479], [2.624, 1.462, 20.328], [9.333, 10.009, 18.187], [2.623, 8.46, 20.324], [4.272, 1.906, 16.749], [5.022, 10.205, 22.333], [5.02, 6.703, 22.335], [3.879, 3.415, 14.785], [2.918, 5.005, 18.296], [1.211, 10.212, 20.81], [0.231, 3.211, 16.929], [7.874, 4.958, 20.331], [10.271, 6.708, 22.337], [1.554, 10.402, 14.862], [7.828, 6.712, 22.286], [4.031, 10.298, 18.263], [6.464, 3.206, 20.811], [2.913, 1.511, 18.3], [1.214, 3.212, 20.812], [4.135, 3.233, 18.718], [4.439, 8.485, 16.554], [7.875, 1.461, 20.33], [6.753, 10.142, 18.538], [7.832, 3.209, 22.288], [0.371, 6.522, 16.738], [3.873, 8.454, 21.909], [9.123, 8.458, 21.914], [8.176, 4.971, 18.163], [6.46, 6.705, 20.812], [9.126, 4.958, 21.915], [2.579, 6.71, 22.279], [3.878, 1.455, 21.912], [9.573, 4.884, 16.677], [8.234, 1.286, 18.087], [6.462, 10.207, 20.811], [0.095, 8.46, 20.524], [4.578, 4.542, 12.388], [6.626, 1.852, 16.935], [9.346, 6.846, 18.162], [1.616, 4.941, 16.827], [9.127, 1.461, 21.915], [5.413, 0.085, 16.679], [0.096, 1.464, 20.524], [2.624, 4.955, 20.326], [1.209, 6.709, 20.808], [4.192, 0.156, 14.997], [6.74, 4.73, 16.77], [0.094, 4.959, 20.522], [1.638, 8.301, 16.555], [9.59, 6.596, 12.292], [4.416, 4.764, 16.901], [5.671, 0.58, 10.959], [5.31, 6.533, 14.819], [5.476, 3.341, 17.415], [1.717, 1.612, 16.668], [9.483, 8.816, 15.768], [1.264, 2.612, 11.365], [6.743, 6.677, 18.669], [5.847, 7.411, 13.444], [3.059, 8.802, 14.689]]}, "run_times": ["melt and quench of 2 cells with the learned potential PET-MAD, 64 runs (156 atoms): 1,928 to 7,287 s each on 4 vCPUs (AMD EPYC, Intel Xeon).", "r²SCAN relaxation, 128 runs (156 atoms): 80 to 894 s each on 16 vCPUs (AMD EPYC, Intel Xeon).", "HSE06 single point, 4 runs (156 atoms): 507 to 569 s each on 16 vCPUs (AMD EPYC)."]}